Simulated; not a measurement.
{"formula": "Au4In2SnSb", "space_group": "Fmmm", "property": "Mössbauer parameters", "of": {"nucleus": "121Sb"}, "method": {"name": "r²SCAN", "program": "dft", "known_error": "In our tests its isomer shifts missed 16 measured ones by 0.5 mm/s on average, and its quadrupole couplings missed 83 measured ones of various elements, three of them Sb's, by 10% in the median."}, "notes": ["The parameters are for atoms at rest. Velocities are for the γ ray of 37.13 keV. The coupling is eQVzz, for the ground level's tabulated quadrupole moment Q of −543 mb (Stone, IAEA, INDC(NDS)-0833, 2021).", "The isomer shift is against InSb, from the density at the nucleus by a straight line that is fitted to the measured shifts of 16 sites. In our tests that line put InSb itself at +0.47 mm/s, and not at zero. How well it ranks similar crystals hasn't been tested.", "Spin–orbit coupling is left out, which can move the gradients at and beside Au, In, Sn and Sb. In our tests it moved some heavy elements' by next to nothing, and Bi's in Bi₂Se₃ by over half."], "caution": "Some of these results are doubtful; see the notes after them.", "structure": {"cell": {"a": 7.723, "b": 8.337, "c": 11.41}, "sites": [["Au", "8e", 0.25, 0.25, 0], ["Au", "8i", 0, 0, 0.2473], ["In", "8f", 0.25, 0.25, 0.25], ["Sn", "4a", 0, 0, 0], ["Sb", "4b", 0, 0, 0.5]], "relaxed_in": "r²SCAN", "starting_structure": "a calculated one from the Alexandria database"}, "values": {"sites": {"Sb": {"isomer_shift_mm_per_s": -1.74, "quadrupole_coupling_mm_per_s": -1.08, "Vzz_1e21_V_per_m2": 2.47, "asymmetry": 0.64, "Vzz_axis": "along a"}}}, "ground_state": {"method": "r²SCAN", "program": "dft", "energy_above_hull_meV_per_atom": 50, "magnetic_order": "none"}, "notes_on_the_results": {"notes": ["At Sb, a coarser mesh of k-points changes the quadrupole coupling by 0.24 mm/s.", "By Löwdin's projections, Sb's valence shell holds 1.82 s and 3.34 p electrons, of which the p orbital along the axis of Vzz holds 1.09 electrons, and the two across it 1.13 each on average. These counts move charge from anions to cations, so they compare only between sites with like neighbours, and to about 0.03 electron. In our tests an imbalance of under 0.2 electron followed the gradient poorly. In a few test crystals an s electron was worth about −19 mm/s of shift, and a p electron +1."]}, "run_times": {"this_property": ["r²SCAN single point with electric field gradients, 2 runs (8 atoms): 13 s (1,152 k-points) and 22 s (2,304 k-points) on 16 vCPUs (AMD EPYC).", "r²SCAN single point (8 atoms, 576 k-points): 41 s on 4 vCPUs (AMD EPYC).", "Together these used 12 vCPU-minutes."]}}